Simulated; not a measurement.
{"formula": "CuZn2InSe4", "space_group": "I-42m", "property": "lattice thermal conductivity", "of": {"temperature_K": 600}, "method": {"name": "the phonons' Boltzmann equation with three-phonon, four-phonon and isotope scattering, and wave-like tunnelling between branches, on forces from r²SCAN", "program": "The DFT code, phono3py 4.13 and FourPhonon 1.3, with our own scripts for the force constants", "known_error": "In our tests near 300 K, some in PBEsol, crystals that were too anharmonic for this method or had imaginary modes came out at 0.3 to 4 times the measured value."}, "notes": ["The crystal is taken as perfectly ordered, and any mixing of its elements on one kind of site, as in a solid solution, would usually lower the conductivity, and greatly if their masses differ widely.", "Wavevectors q are in the reciprocal axes of the conventional cell.", "The remaining notes are on the crystal's structure and ground state.", "r²SCAN puts Cu's and Ag's filled d levels too high, so such a compound's gap is typically 0.6 to 1.1 eV too narrow, and can close."], "caution": "Some of these results are doubtful; see the notes after them.", "structure": {"cell": {"a": 5.735, "c": 11.497}, "sites": [["Cu", "2a", 0, 0, 0], ["Zn", "4d", 0, 0.5, 0.25], ["In", "2b", 0, 0, 0.5], ["Se", "8i", 0.2356, 0.2356, 0.1284]], "relaxed_in": "r²SCAN", "starting_structure": "a calculated one from the Materials Project"}, "values": {"conductivity_W_per_m_K": null}, "ground_state": {"method": "r²SCAN", "program": "dft", "energy_above_hull_meV_per_atom": 5, "magnetic_order": "none"}, "notes_on_the_results": {"notes": ["The conductivity isn't settled, since in displacements as large as thermal motion's at 600 K the cubic forces are 30.5% of the harmonic ones, and we trust force constants of the lattice at rest only up to 30%. Its phonons' widths are on average 4.6% of their frequencies. The fitted force constants give no imaginary phonon.", "The solution itself came to 3.63 W/(m K), as a mean over directions. That and the figures below may be far off, and count as no values. In our tests, crystals that were too anharmonic mostly came out at 0.4 to 0.9 times their measured conductivities, but CuI at 4 times. The force constants were fitted to the forces in 140 randomly displaced supercells, with Born charges found by perturbation theory with r²SCAN.", "The conductivity is the same in every direction, to within 0.1%.", "The heat capacity is 1.73 MJ/(m³ K). In displacements as large as classical thermal motion's, the cubic forces are 31% of the harmonic ones. The strongest bonds set that figure, which says little of a loosely held atom. Over all the modes, most of which carry little heat, the phonons' widths are on average 4.6% of their frequencies, and would be 2.8% without four-phonon scattering. Four-phonon collisions make 25% of the scattering of those that carry the heat.", "Half of the heat is carried by phonons below 34 cm⁻¹, and nine tenths below 80, in a spectrum that reaches 233. Half is carried by free paths of over 52 nm, in modes that hold 0.77% of the heat capacity. Half is carried by phonons that are faster than 2.2 km/s, and half by those that live longer than 24 ps. These medians follow whichever modes still carry the heat, so more scattering can raise them.", "By frequency, 17% of the heat is carried below 20 cm⁻¹, and from there, in steps of 10 cm⁻¹, the shares are 24, 19, 15, 7, 4, 4, 3 and 2%, with 5% above 100. By branch, counted from the lowest at each wavevector, the first 6 carry 35, 25, 23, 1, 1 and 2%, and the other 18 together 13%.", "These are the 8 modes with the largest shares of the heat on this mesh of 1,210 wavevectors, each with its number of equivalent wavevectors, its frequency, speed and lifetime, and their joint share: branch 3 at q = (1/11, 0, 0), ×4, 21 cm⁻¹, 3.9 km/s, 100 ps, 5.7%; branch 3 at q = (1/11, 0, 1/5), ×8, 34 cm⁻¹, 4.2 km/s, 28 ps, 3.3%; branch 1 at q = (1/11, 0, 0), ×4, 12 cm⁻¹, 2.3 km/s, 160 ps, 3.1%; branch 1 at q = (1/11, 0, 1/5), ×8, 13 cm⁻¹, 1.7 km/s, 160 ps, 3.0%; branch 2 at q = (1/11, 0, 0), ×4, 13 cm⁻¹, 2.5 km/s, 130 ps, 3.0%; branch 3 at q = (0, 0, 1/5), ×2, 23 cm⁻¹, 3.9 km/s, 90 ps, 2.9%; branch 3 at q = (1/11, 1/11, 0), ×4, 32 cm⁻¹, 4.1 km/s, 36 ps, 1.9%; branch 3 at q = (1/11, 1/11, 1/5), ×8, 43 cm⁻¹, 4.3 km/s, 17 ps, 1.9%. The modes nearest Γ also stand for the longer waves that the mesh misses, so their shares, and those of the lowest frequencies, depend on the mesh. The four-phonon rates are sampled at random, so the lifetime and share of a mode that is scattered mostly that way can be far off.", "It would be 34% higher without four-phonon scattering, the same with one isotope of each element, and 1% lower by relaxation times, which treat every collision as resisting the flow. Tunnelling between modes gives 5% of it, or 0.20 W/(m K), which is left out of the shares of the heat above. Our own correction for the longest sound waves, which phono3py's mesh samples poorly, gives 13% of the conductivity. In grains of 100 nm, whose walls scatter every phonon, it is 2.20 W/(m K), or 61% as much. Of the heat in those grains, tunnelling aside, half is carried below 44 cm⁻¹ and nine tenths below 95, and the lowest three branches carry 72%. With the bulk crystal's tunnelling, the conductivity within such a grain is 2.24 W/(m K) along a, 2.24 along b and 2.11 along c. Tunnelling isn't calculated again for the mean values without four-phonon scattering, with one isotope of each element and in grains, but is held at 0.20 W/(m K).", "By the fitted force constants, the lowest optical mode at Γ is 65 cm⁻¹, moving the atoms mostly perpendicular to c, with 36% of its kinetic energy on Se, 31% on Zn, 21% on Cu and 12% on In; and the lowest mode of the waves that double the cell, at q = (1/2, 1/2, 0), is 46 cm⁻¹, with 42% of its kinetic energy on Se, 34% on In and 24% on Zn.", "At 600 K its phonons are strongly damped. Heat then also shifts their frequencies, which is left out, and can change the value by a third or more.", "A separate calculation of its harmonic spectrum, by frozen waves, found no imaginary mode at its own wavevectors."]}, "run_times": {"this_property": ["Drawing of randomly displaced supercells: 1 s on 4 vCPUs (AMD EPYC).", "r²SCAN single point, 80 runs: from 8 s (32 atoms, 12 k-points) to 36 s (24 atoms, 32 k-points) on 16 vCPUs, summing to 21 min.", "r²SCAN single point, 64 runs: from 16 s (24 atoms, 12 k-points) to 70 s (24 atoms, 18 k-points) on 4 vCPUs (AMD EPYC), summing to 32 min.", "r²SCAN DFPT permittivity and Born charges with their ground state (8 atoms, 200 k-points, further k-points of its own for the field's response): 38 s on 16 vCPUs (AMD EPYC).", "phono3py and FourPhonon, phonon Boltzmann transport with three-phonon scattering and randomly sampled four-phonon processes, after a fit of force constants to given forces (8 atoms, 1,210 three-phonon q-points): 2.8 min on 16 vCPUs (AMD EPYC).", "Together these used 8.7 vCPU-hours."]}}